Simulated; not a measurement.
{"formula": "Y6CoBr10", "space_group": "P-1", "property": "infrared spectrum", "method": {"name": "r²SCAN+rVV10, from the harmonic vibrations at Γ and the Born charges, with those charges from Berry phases, and with the electronic permittivity in HSE06", "program": "dft", "known_error": "In our tests of r²SCAN on 200 measured infrared and Raman lines of 41 crystals, half of the frequencies were within 1.6% and nine in ten within 7%, soft ones worst, but no intensity was compared with a measurement; none of those tests was on a magnet."}, "notes": ["In our tests HSE06's electronic permittivity was 5% below the measured one in MnO, and 7 to 25% below PBEsol+U's in four oxides.", "By symmetry, the optical modes are 24Ag, seen in Raman spectra alone; and 24Au, seen in infrared spectra alone.", "Only a few kinds of bond are examined in naming a mode's motion, so it may also stretch others.", "The lines are at their harmonic, transverse frequencies. Stability away from Γ wasn't calculated. Intensities are areas, averaged over directions and for a mole of the formula as it's written. A relative one has the largest as 100, and is null where symmetry forbids the line. Only the main shares of the kinetic energy are given.", "The remaining notes are on the crystal's structure and ground state.", "Without a U, the gap in r²SCAN+rVV10 of a compound with moments on an open d shell can be several times too narrow.", "r²SCAN+rVV10 can choose the wrong magnetic order, or give one to a crystal that really has none."], "caution": "Some of these results are doubtful; see the notes after them.", "structure": {"cell": {"a": 7.206, "b": 8.881, "c": 9.031, "alpha": 108.52, "beta": 97.37, "gamma": 105.78}, "sites": [["Y", "2i", 0.0282, 0.7109, 0.9122], ["Y", "2i", 0.1219, 0.0438, 0.7499], ["Y", "2i", 0.3666, 0.1388, 0.1801], ["Co", "1a", 0, 0, 0], ["Br", "2i", 0.0884, 0.3734, 0.8205], ["Br", "2i", 0.2037, 0.7312, 0.6424], ["Br", "2i", 0.2662, 0.0898, 0.4658], ["Br", "2i", 0.362, 0.4671, 0.278], ["Br", "2i", 0.4496, 0.8148, 0.0886]], "relaxed_in": "r²SCAN+rVV10", "starting_structure": "a calculated one from the Materials Project"}, "values": {"infrared_active_lines": 24, "strongest_line_cm-1": 249, "its_intensity_km_per_mol": 451, "total_intensity_km_per_mol": 2895, "highest_polar_longitudinal_frequency_cm-1": 279, "lines": [{"frequency_cm-1": 41, "symmetry": "Ag", "relative_intensity": null, "raman_active": true, "kinetic_energy": "Br 99%"}, {"frequency_cm-1": 48, "symmetry": "Au", "relative_intensity": 1, "raman_active": false, "kinetic_energy": "Br 94%"}, {"frequency_cm-1": 50, "symmetry": "Au", "relative_intensity": 2, "raman_active": false, "kinetic_energy": "Br 93%"}, {"frequency_cm-1": 50, "symmetry": "Ag", "relative_intensity": null, "raman_active": true, "kinetic_energy": "Br 77%, Y 23%"}, {"frequency_cm-1": 52, "symmetry": "Ag", "relative_intensity": null, "raman_active": true, "kinetic_energy": "Br 87%"}, {"frequency_cm-1": 59, "symmetry": "Ag", "relative_intensity": null, "raman_active": true, "kinetic_energy": "Br 92%"}, {"frequency_cm-1": 61, "symmetry": "Au", "relative_intensity": 4, "raman_active": false, "kinetic_energy": "Br 92%"}, {"frequency_cm-1": 67, "symmetry": "Ag", "relative_intensity": null, "raman_active": true, "kinetic_energy": "Br 60%, Y 40%"}, {"frequency_cm-1": 75, "symmetry": "Ag", "relative_intensity": null, "raman_active": true, "kinetic_energy": "Br 51%, Y 49%"}, {"frequency_cm-1": 78, "symmetry": "Au", "relative_intensity": 0, "raman_active": false, "kinetic_energy": "Br 77%, Y 23%"}, {"frequency_cm-1": 79, "symmetry": "Ag", "relative_intensity": null, "raman_active": true, "kinetic_energy": "Br 69%, Y 31%"}, {"frequency_cm-1": 81, "symmetry": "Ag", "relative_intensity": null, "raman_active": true, "kinetic_energy": "Br 74%, Y 26%"}, {"frequency_cm-1": 81, "symmetry": "Au", "relative_intensity": 0, "raman_active": false, "kinetic_energy": "Br 70%, Y 29%"}, {"frequency_cm-1": 89, "symmetry": "Ag", "relative_intensity": null, "raman_active": true, "kinetic_energy": "Br 84%, Y 16%"}, {"frequency_cm-1": 89, "symmetry": "Au", "relative_intensity": 2, "raman_active": false, "kinetic_energy": "Br 74%, Y 25%"}, {"frequency_cm-1": 97, "symmetry": "Au", "relative_intensity": 3, "raman_active": false, "kinetic_energy": "Br 85%"}, {"frequency_cm-1": 102, "symmetry": "Ag", "relative_intensity": null, "raman_active": true, "kinetic_energy": "Br 85%"}, {"frequency_cm-1": 104, "symmetry": "Au", "relative_intensity": 4, "raman_active": false, "kinetic_energy": "Br 82%"}, {"frequency_cm-1": 107, "symmetry": "Ag", "relative_intensity": null, "raman_active": true, "kinetic_energy": "Br 85%"}, {"frequency_cm-1": 110, "symmetry": "Au", "relative_intensity": 4, "raman_active": false, "kinetic_energy": "Br 91%"}, {"frequency_cm-1": 113, "symmetry": "Ag", "relative_intensity": null, "raman_active": true, "kinetic_energy": "Br 91%"}, {"frequency_cm-1": 115, "symmetry": "Au", "relative_intensity": 0, "raman_active": false, "kinetic_energy": "Br 88%"}, {"frequency_cm-1": 120, "symmetry": "Au", "relative_intensity": 4, "raman_active": false, "kinetic_energy": "Br 84%, Y 15%"}, {"frequency_cm-1": 123, "symmetry": "Ag", "relative_intensity": null, "raman_active": true, "kinetic_energy": "Br 85%", "motion": "stretches Y–Br"}, {"frequency_cm-1": 125, "symmetry": "Au", "relative_intensity": 6, "raman_active": false, "kinetic_energy": "Br 87%", "motion": "stretches Y–Br"}, {"frequency_cm-1": 129, "symmetry": "Ag", "relative_intensity": null, "raman_active": true, "kinetic_energy": "Br 79%, Y 21%"}, {"frequency_cm-1": 138, "symmetry": "Ag", "relative_intensity": null, "raman_active": true, "kinetic_energy": "Br 82%, Y 18%"}, {"frequency_cm-1": 142, "symmetry": "Ag", "relative_intensity": null, "raman_active": true, "kinetic_energy": "Y 74%, Br 26%", "motion": "stretches Y–Br"}, {"frequency_cm-1": 144, "symmetry": "Ag", "relative_intensity": null, "raman_active": true, "kinetic_energy": "Br 61%, Y 39%", "motion": "stretches Y–Br"}, {"frequency_cm-1": 147, "symmetry": "Au", "relative_intensity": 91, "raman_active": false, "kinetic_energy": "Br 55%, Y 41%", "motion": "stretches Y–Br"}, {"frequency_cm-1": 152, "symmetry": "Ag", "relative_intensity": null, "raman_active": true, "kinetic_energy": "Y 54%, Br 46%", "motion": "stretches Y–Br"}, {"frequency_cm-1": 153, "symmetry": "Au", "relative_intensity": 28, "raman_active": false, "kinetic_energy": "Y 65%, Br 32%", "motion": "stretches Y–Br"}, {"frequency_cm-1": 156, "symmetry": "Au", "relative_intensity": 88, "raman_active": false, "kinetic_energy": "Br 59%, Y 39%", "motion": "stretches Y–Br"}, {"frequency_cm-1": 158, "symmetry": "Au", "relative_intensity": 55, "raman_active": false, "kinetic_energy": "Y 49%, Br 48%", "motion": "stretches Y–Br"}, {"frequency_cm-1": 158, "symmetry": "Ag", "relative_intensity": null, "raman_active": true, "kinetic_energy": "Y 63%, Br 37%", "motion": "stretches Y–Br"}, {"frequency_cm-1": 160, "symmetry": "Ag", "relative_intensity": null, "raman_active": true, "kinetic_energy": "Y 67%, Br 33%", "motion": "stretches Y–Br"}, {"frequency_cm-1": 173, "symmetry": "Au", "relative_intensity": 18, "raman_active": false, "kinetic_energy": "Y 68%, Br 31%", "motion": "stretches Y–Br"}, {"frequency_cm-1": 174, "symmetry": "Au", "relative_intensity": 3, "raman_active": false, "kinetic_energy": "Y 78%, Br 18%", "motion": "stretches Y–Br"}, {"frequency_cm-1": 179, "symmetry": "Au", "relative_intensity": 20, "raman_active": false, "kinetic_energy": "Y 79%, Br 19%", "motion": "stretches Y–Br"}, {"frequency_cm-1": 182, "symmetry": "Ag", "relative_intensity": null, "raman_active": true, "kinetic_energy": "Y 74%, Br 26%", "motion": "stretches Y–Br"}, {"frequency_cm-1": 184, "symmetry": "Au", "relative_intensity": 14, "raman_active": false, "kinetic_energy": "Y 90%", "motion": "stretches Y–Br"}, {"frequency_cm-1": 188, "symmetry": "Ag", "relative_intensity": null, "raman_active": true, "kinetic_energy": "Y 71%, Br 29%", "motion": "stretches Y–Br"}, {"frequency_cm-1": 201, "symmetry": "Au", "relative_intensity": 15, "raman_active": false, "kinetic_energy": "Y 65%, Br 35%", "motion": "stretches Y–Br"}, {"frequency_cm-1": 203, "symmetry": "Ag", "relative_intensity": null, "raman_active": true, "kinetic_energy": "Y 82%, Br 18%", "motion": "stretches Y–Br"}, {"frequency_cm-1": 215, "symmetry": "Ag", "relative_intensity": null, "raman_active": true, "kinetic_energy": "Y 79%, Br 21%", "motion": "stretches Y–Br"}, {"frequency_cm-1": 249, "symmetry": "Au", "relative_intensity": 100, "raman_active": false, "kinetic_energy": "Co 83%, Y 16%"}, {"frequency_cm-1": 257, "symmetry": "Au", "relative_intensity": 95, "raman_active": false, "kinetic_energy": "Co 86%"}, {"frequency_cm-1": 260, "symmetry": "Au", "relative_intensity": 80, "raman_active": false, "kinetic_energy": "Co 83%, Y 15%"}]}, "ground_state": {"method": "r²SCAN+rVV10", "program": "dft", "energy_above_hull_meV_per_atom": 0, "magnetic_order": "antiferromagnetic", "kind_of_order_is_decided_in_this_method": false}, "notes_on_the_results": {"notes": ["The second strongest line, at 257 cm⁻¹, is 95% as strong as the strongest, so a small error could make them change places.", "The Born charges, as means over directions and each element's atoms, are 2.67 for Y, −3.59 for Co and −1.24 for Br. A line's dipole needn't follow from the mean Born charges, since their principal values run from 1.72 to 3.60 for Y and from −2.70 to −0.45 for Br.", "The remaining notes are on the crystal's structure and ground state.", "The magnetic order is undecided, since the lowest states are too close to rank with confidence. The spins lie 7.2 Å or more apart and hardly couple, so they would be paramagnetic at all but the lowest temperatures.", "The gap depends on the order: in r²SCAN+rVV10 and on the same k-points, another state, with a net moment of 1.0 μB per formula unit, has a gap that is 0.10 eV narrower."]}, "run_times": {"this_property": ["r²SCAN+rVV10 finite-difference Γ-point phonons with their ground state (34 atoms, 48 k-points, spin-polarised): 5.0 h on 16 vCPUs (AMD EPYC).", "r²SCAN+rVV10 single point with Berry-phase polarisation, 52 runs (34 atoms, 4×4×4 k-mesh, spin-polarised): 54 s to 10 min each on 16 vCPUs, summing to 4.4 h.", "HSE06 single point (34 atoms, 12 k-points, spin-polarised): 1.8 min on 16 vCPUs (AMD EPYC).", "HSE06 DFPT permittivity and Born charges with their ground state (34 atoms, 12 k-points, further k-points of its own for the field's response, spin-polarised): 72 min on 32 vCPUs (Intel Xeon).", "Together these used 190 vCPU-hours."]}}